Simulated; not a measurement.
{"formula": "C14H13N2O6V", "space_group": "P-1", "property": "Bader charges", "method": {"name": "r²SCAN+rVV10, with Bader's analysis of the density", "program": "our DFT code", "known_error": "In our tests on over 100 crystals, our DFT code's and VASP's mean charges of an element differed by 0.01 e in the median, and by about 0.3 e at most, in perchlorates, where our DFT code's match a calculation with all the electrons."}, "notes": ["Sites are numbered by element in the order of the structure's list, and are given only where an element's atoms differ by 0.05 e or more.", "A Bader charge is not an oxidation state: in a salt it's usually smaller, and in an alloy it also counts how the atoms share the space.", "Our own script averages the atoms' charges, and gives any maximum of the density on a bond between two like atoms of a non-metal or metalloid to those atoms."], "caution": "The crystal's structure or ground state is in some doubt; see the notes after the results.", "structure": {"cell": {"a": 7.452, "b": 9.774, "c": 9.606, "alpha": 94.67, "beta": 99.75, "gamma": 96.89}, "sites": [["N", "2i", 0.0292, 0.1936, 0.3555], ["N", "2i", 0.0603, 0.0595, 0.3284], ["H", "2i", 0.1269, 0.3872, 0.0432], ["H", "2i", 0.1284, 0.3522, 0.569], ["H", "2i", 0.1998, 0.387, 0.23], ["H", "2i", 0.2425, 0.0853, 0.5164], ["H", "2i", 0.3416, 0.6384, 0.9466], ["H", "2i", 0.3558, 0.3734, 0.8278], ["H", "2i", 0.3612, 0.4462, 0.1236], ["H", "2i", 0.3638, 0.1525, 0.2206], ["H", "2i", 0.3867, -0.0143, 0.1412], ["H", "2i", 0.4128, 0.9159, 0.6139], ["H", "2i", 0.4178, 0.5264, 0.3748], ["H", "2i", 0.4477, 0.1361, 0.0575], ["H", "2i", 0.5299, 0.6882, 0.5902], ["V", "2i", 0.1001, 0.0525, 0.8563], ["C", "2i", 0.0953, 0.7786, 0.7484], ["C", "2i", 0.1579, 0.6454, 0.7462], ["C", "2i", 0.1678, 0.4359, 0.6535], ["C", "2i", 0.1814, 0.0149, 0.4219], ["C", "2i", 0.1786, 0.7905, 0.2833], ["C", "2i", 0.2179, 0.4413, 0.1373], ["C", "2i", 0.2407, 0.8819, 0.4078], ["C", "2i", 0.2399, 0.6594, 0.2726], ["C", "2i", 0.2747, 0.5881, 0.8437], ["C", "2i", 0.2807, 0.452, 0.7831], ["C", "2i", 0.3519, 0.0886, 0.1198], ["C", "2i", 0.3676, 0.8438, 0.519], ["C", "2i", 0.3665, 0.625, 0.3834], ["C", "2i", 0.4305, 0.7175, 0.5057], ["O", "2i", 0.0656, 0.8257, 0.1748], ["O", "2i", 0.0915, 0.5527, 0.6304], ["O", "2i", 0.1655, 0.8678, 0.8579], ["O", "2i", 0.1681, 0.0772, 0.0467], ["O", "2i", 0.1662, 0.5769, 0.1518], ["O", "2i", 0.2693, 0.1205, 0.7936]], "relaxed_in": "r²SCAN+rVV10", "starting_structure": "a measured one from the Crystallography Open Database"}, "values": {"mean_charges_e": {"N": -0.85, "H": 0.07, "V": 2.26, "C": 0.36, "O": -1.08}, "charges_of_unlike_sites_e": {"N1": -0.79, "N2": -0.91, "H1": 0.09, "H2": 0.17, "H3": 0.04, "H4": 0.12, "H5": 0.1, "H6": 0.1, "H7": 0.02, "H8": 0.03, "H9": 0.06, "H10": 0.06, "H11": 0.06, "H12": 0.05, "H13": 0.04, "C1": 1.38, "C2": 0.47, "C3": 0.43, "C4": 0.61, "C5": 0.65, "C6": 0.44, "C7": 0.02, "C8": 0.57, "C9": 0.0, "C10": 0.0, "C11": 0.48, "C12": -0.03, "C13": -0.01, "C14": -0.01, "O1": -1.15, "O2": -1.14, "O3": -1.17, "O4": -1.09, "O5": -1.15, "O6": -0.77}, "mean_basin_volumes_Å3": {"N": 12.7, "H": 6.4, "V": 6.9, "C": 9.5, "O": 14.7}}, "ground_state": {"method": "r²SCAN+rVV10", "program": "our DFT code", "energy_above_hull_meV_per_atom": 282, "magnetic_order": "none"}, "notes_on_the_results": {"notes": ["The remaining notes are on the crystal's structure and ground state.", "Its volume ends 7% smaller than in the measured structure from which it began. The calculation leaves out thermal and zero-point expansion.", "In our tests on crystals of molecules, so narrow a gap in r²SCAN+rVV10 was typically 25 to 40% narrower than HSE06's."]}, "run_times": {"this_property": ["Our DFT code, r²SCAN+rVV10 single point with Bader charges (72 atoms, 60 k-points): 78 s on 16 vCPUs (Intel Xeon)."]}}